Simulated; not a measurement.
{"material": "amorphous SiO₂/largely crystalline HfO₂ with an oxide layer of 75% Zr and 25% Sc", "family": "dipole layers between amorphous silica and largely crystalline hafnia", "design": {"dopant": "Zr", "codopant": "Sc", "share": 25}, "added_cations_1e14_per_cm2": {"Sc": 1.81, "Zr": 5.44}, "method": "Learned potentials made this structure. NEP89 quenched the two films, and PET-MAD relaxed them, and then, with every mass set to 25 u, melted the middle of the stack at 5000 K, held it at 3200 K for 4.5 ps, cooled it to 1400 K in 9 ps and then to 100 K, and relaxed it. r²SCAN at 500 eV (PAW, Γ point, dipole correction) then relaxed it for up to 12 steps, towards 0.12 eV/Å. Atoms tagged 0 stayed where the potentials put them, and those tagged 2 moved as one body. The undoped stacks' and crystalline oxides' values were calculated beforehand in the DFT code, with the same PAW files. A threshold shift is the vacuum step of a blank, which is the same stack with a layer of HfO₂, less this stack's.", "check_against_measurements": "This method missed its check: for six elements, differences between mean shifts were 0.32 V off, where 0.25 was allowed and predicting no change gives 0.44. That supports a large change's direction, and not its size. The other quantities are unchecked. Measured with Sc alone, in other stacks: −0.05 V for a whole film of its oxide, with fixed charge taken out (Adachi et al., ECS Transactions 11(4), 157, 2007). No measured shift was compared for Zr.", "limits": "There is no silicon channel, gate metal or fixed charge, and the layer was put at the interface by hand. The potentials have no explicit long-range electrostatics. PET-MAD's energies favour large dipoles more than r²SCAN's do, so it probably exaggerates differences between layers. The slab's free faces can set its gap. The melt's height is fixed by an assumed volume for each oxide, which the added thickness mostly repeats.", "note": "This is one small glass. Its step scatters from glass to glass by 0.6 to 1.2 V, depending on the layer, so only the mean of many is a prediction. A state's shares are as the DFT code divides it among the atoms, and another division would give other shares.", "zero_of_the_shifts": "The blank only adds HfO₂ to HfO₂, which should shift nothing, yet its vacuum step lies 0.26 ± 0.05 V from that of the stack with no layer, for an unknown cause. So the zero of these shifts is unsure by about that much, and those from the blank were mostly more negative than the measured ones. This layer's mean shift is negative from the blank and positive from the stack with no layer, so the calculation doesn't show which way it moves a threshold.", "threshold_shift_of_all_cells_V": {"mean": -0.095, "standard_error": 0.066, "cells": 127, "mean_from_the_stack_with_no_layer": 0.167}, "r2SCAN": {"vacuum_step_hafnia_less_silica_eV": -1.184, "slab_gap_eV": 4.025, "highest_filled_state_shares": {"O": 0.95, "Si": 0.0, "Hf": 0.05, "Zr": 0.0, "Sc": 0.0}, "lowest_empty_state_shares": {"O": 0.39, "Si": 0.0, "Hf": 0.55, "Zr": 0.05, "Sc": 0.02}, "threshold_shift_V": -0.205, "largest_force_left_eV_per_angstrom": 0.116, "dopants": {"Sc": {"effective_coordination_number": 5.21, "oxygen_bond_angstrom": 2.109, "share_of_its_oxygens_on_Si": 0.0, "share_of_its_oxygens_on_Hf": 0.91}, "Zr": {"effective_coordination_number": 5.07, "oxygen_bond_angstrom": 2.066, "share_of_its_oxygens_on_Si": 0.22, "share_of_its_oxygens_on_Hf": 0.61}}, "Si_O_Si_bridges": 44, "oxygens_on_one_Si": 7, "O_O_bonds": 0}, "structure_from_the_learned_potentials": {"cell_angstrom": [10.5, 10.5, 29.0], "elements": "O O O Si O O Si Si O O O O O O Si O O Si Si O O O Si O O Si Si Si Si O O O Si Si O O O O O O O O O Si O Si O O O O O O Si Si Si O Si O Si O Si O O Si O Si Si O O O O O O O Hf O O O Hf O O O Hf O O O O Hf Hf Hf O Hf Hf Hf O Hf Hf O Hf O Hf Hf O O O Hf Hf O O O O O Hf O O O Hf O O O Hf Hf O Hf O Hf Hf O O O O O O O O O Hf O O O O O O O O Zr O Sc O Zr O O O O O O Zr Zr Zr O Zr O O Sc O O O", "tags": "00101011101100111000011000001111010101111000110011001100011111110000110021212221121112122211212111211121221221111212221222212111111222112222121211111111111111111111111", "positions_angstrom": [[1.993, 1.491, 8.808], [4.124, 2.274, 7.411], [2.464, 9.495, 12.276], [9.264, 4.665, 5.886], [5.811, 3.961, 11.063], [5.684, 2.677, 5.379], [4.883, 9.934, 9.435], [2.266, 3.126, 12.787], [8.349, 0.947, 10.097], [8.797, 4.752, 7.441], [6.737, 6.726, 11.315], [0.852, 5.866, 9.85], [2.145, 7.383, 7.871], [10.11, 0.345, 8.563], [5.116, 4.543, 9.718], [10.481, 9.603, 11.919], [3.783, 3.613, 9.456], [0.971, 0.713, 7.8], [4.201, 2.12, 5.805], [4.209, 0.537, 5.443], [8.827, 8.846, 5.896], [6.77, 4.116, 15.45], [8.749, 10.256, 9.105], [0.707, 1.694, 6.517], [6.186, 9.282, 5.875], [2.077, 8.446, 6.638], [9.853, 7.606, 6.206], [4.667, 9.713, 6.264], [3.277, 0.41, 11.616], [0.103, 0.211, 17.278], [6.214, 6.663, 14.131], [6.344, 4.598, 8.627], [0.854, 7.152, 8.835], [7.318, 3.503, 11.378], [7.365, 2.613, 7.51], [2.606, 1.824, 11.783], [4.688, 10.034, 7.852], [3.468, 10.378, 10.117], [1.471, 7.126, 12.093], [1.081, 8.426, 9.902], [4.564, 0.015, 12.547], [10.065, 7.369, 7.832], [2.804, 2.816, 5.232], [7.881, 3.848, 8.428], [5.329, 8.449, 9.824], [7.155, 0.69, 11.146], [1.689, 9.894, 7.243], [1.978, 3.761, 7.509], [10.242, 5.187, 12.292], [4.521, 6.014, 10.095], [3.549, 8.567, 5.963], [7.71, 10.076, 7.899], [4.056, 9.04, 13.09], [1.058, 5.619, 11.507], [2.926, 2.761, 8.378], [8.186, 3.61, 5.213], [1.425, 3.113, 6.124], [4.469, 7.783, 12.198], [8.937, 9.074, 11.667], [8.803, 8.918, 10.031], [5.292, 7.215, 10.873], [7.941, 4.262, 12.659], [5.897, 0.468, 10.158], [1.198, 8.605, 11.51], [9.304, 6.249, 5.47], [7.235, 2.443, 5.888], [7.643, 9.903, 6.289], [7.726, 0.898, 5.597], [8.264, 3.613, 9.999], [2.21, 4.495, 11.851], [0.268, 4.088, 5.553], [0.856, 7.983, 5.654], [8.27, 4.839, 23.734], [1.506, 8.922, 18.793], [1.726, 3.086, 23.358], [9.567, 1.319, 20.225], [8.268, 1.339, 23.73], [0.254, 10.087, 21.973], [9.64, 8.336, 22.26], [5.457, 10.169, 18.421], [3.353, 3.082, 13.958], [0.252, 3.088, 21.971], [5.212, 9.914, 16.268], [8.574, 6.846, 17.536], [5.538, 2.901, 17.464], [2.977, 10.094, 21.775], [0.606, 5.909, 18.091], [1.726, 10.087, 23.36], [1.726, 6.585, 23.354], [6.977, 6.586, 23.362], [1.954, 1.983, 16.176], [1.143, 6.522, 19.865], [4.392, 8.339, 22.257], [3.388, 10.214, 19.297], [3.02, 8.339, 23.726], [6.876, 10.138, 19.808], [8.313, 6.516, 19.528], [6.726, 7.761, 19.709], [6.973, 3.086, 23.359], [1.763, 0.93, 19.55], [5.607, 3.136, 19.378], [10.243, 6.355, 16.31], [0.578, 1.338, 23.786], [4.594, 4.774, 20.172], [3.021, 4.836, 23.725], [9.64, 1.337, 22.259], [8.821, 3.084, 19.533], [5.829, 8.34, 23.787], [5.502, 3.086, 21.969], [4.216, 1.556, 20.028], [8.46, 2.555, 17.629], [9.039, 2.384, 15.124], [3.716, 2.854, 15.925], [2.979, 6.588, 21.771], [2.936, 6.718, 18.99], [5.505, 6.588, 21.972], [4.388, 1.336, 22.259], [0.579, 4.84, 23.784], [0.263, 4.343, 15.83], [8.228, 10.087, 21.776], [6.976, 10.087, 23.359], [9.638, 4.837, 22.259], [8.271, 8.337, 23.732], [2.108, 3.013, 19.615], [0.58, 8.334, 23.785], [4.889, 6.703, 19.542], [8.208, 8.948, 16.82], [9.529, 4.972, 20.17], [4.251, 8.568, 20.19], [7.182, 4.52, 19.357], [6.408, 8.22, 16.36], [8.227, 6.587, 21.776], [0.255, 6.586, 21.965], [5.828, 4.837, 23.784], [3.021, 3.7, 17.986], [1.606, 4.735, 20.386], [4.391, 4.837, 22.255], [5.826, 1.336, 23.785], [2.974, 3.082, 21.772], [3.019, 1.338, 23.735], [5.01, 6.267, 17.662], [8.224, 3.09, 21.775], [9.818, 7.889, 20.093], [5.507, 10.088, 21.966], [0.779, 2.888, 13.366], [0.066, 2.37, 16.669], [3.976, 4.939, 15.739], [2.832, 5.699, 17.279], [9.988, 8.438, 16.012], [5.818, 5.785, 15.821], [6.978, 1.664, 19.806], [3.296, 9.951, 17.197], [7.652, 9.984, 12.113], [8.947, 7.789, 12.573], [5.082, 1.336, 15.586], [0.281, 3.016, 18.607], [9.749, 3.988, 13.977], [7.133, 2.264, 16.134], [7.761, 6.307, 13.017], [4.118, 9.018, 14.67], [1.433, 9.145, 16.816], [7.269, 0.125, 16.166], [1.72, 7.199, 16.214], [0.004, 10.322, 19.304], [8.402, 9.738, 18.664], [9.042, 5.866, 14.692], [7.112, 2.023, 12.01]]}, "structure_after_r2SCAN": {"cell_angstrom": [10.5, 10.5, 29.0], "elements": "O O O Si O O Si Si O O O O O O Si O O Si Si O O O Si O O Si Si Si Si O O O Si Si O O O O O O O O O Si O Si O O O O O O Si Si Si O Si O Si O Si O O Si O Si Si O O O O O O O Hf O O O Hf O O O Hf O O O O Hf Hf Hf O Hf Hf Hf O Hf Hf O Hf O Hf Hf O O O Hf Hf O O O O O Hf O O O Hf O O O Hf Hf O Hf O Hf Hf O O O O O O O O O Hf O O O O O O O O Zr O Sc O Zr O O O O O O Zr Zr Zr O Zr O O Sc O O O", "tags": "00101011101100111000011000001111010101111000110011001100011111110000110021212221121112122211212111211121221221111212221222212111111222112222121211111111111111111111111", "positions_angstrom": [[1.993, 1.491, 8.808], [4.124, 2.274, 7.411], [2.368, 9.421, 12.237], [9.264, 4.665, 5.886], [5.756, 3.952, 11.024], [5.684, 2.677, 5.379], [4.854, 9.892, 9.418], [2.103, 3.012, 12.656], [8.317, 0.902, 10.113], [8.797, 4.752, 7.441], [6.693, 6.673, 11.189], [0.819, 5.843, 9.804], [2.145, 7.383, 7.871], [10.11, 0.345, 8.563], [5.096, 4.534, 9.667], [10.393, 9.532, 11.946], [3.776, 3.59, 9.457], [0.971, 0.713, 7.8], [4.201, 2.12, 5.805], [4.209, 0.537, 5.443], [8.827, 8.846, 5.896], [6.531, 4.064, 15.332], [8.751, 10.235, 9.105], [0.707, 1.694, 6.517], [6.186, 9.282, 5.875], [2.077, 8.446, 6.638], [9.853, 7.606, 6.206], [4.667, 9.713, 6.264], [3.188, 0.325, 11.556], [-0.219, 0.097, 17.087], [6.011, 6.575, 13.966], [6.346, 4.598, 8.605], [0.854, 7.152, 8.835], [7.238, 3.436, 11.333], [7.365, 2.613, 7.51], [2.484, 1.724, 11.653], [4.688, 10.034, 7.852], [3.414, 10.255, 10.08], [1.357, 7.048, 12.085], [1.036, 8.409, 9.906], [4.462, -0.059, 12.506], [10.065, 7.369, 7.832], [2.804, 2.816, 5.232], [7.881, 3.848, 8.428], [5.359, 8.416, 9.732], [7.095, 0.64, 11.127], [1.689, 9.894, 7.243], [1.978, 3.761, 7.509], [10.11, 5.124, 12.175], [4.467, 5.998, 9.983], [3.549, 8.567, 5.963], [7.71, 10.076, 7.899], [3.946, 8.947, 12.993], [0.955, 5.554, 11.45], [2.926, 2.761, 8.378], [8.186, 3.61, 5.213], [1.425, 3.113, 6.124], [4.38, 7.742, 12.046], [8.85, 9.012, 11.666], [8.77, 8.89, 10.023], [5.253, 7.182, 10.762], [7.829, 4.196, 12.611], [5.834, 0.446, 10.145], [1.096, 8.531, 11.516], [9.304, 6.249, 5.47], [7.235, 2.443, 5.888], [7.643, 9.903, 6.289], [7.726, 0.898, 5.597], [8.226, 3.561, 9.993], [2.088, 4.409, 11.765], [0.268, 4.088, 5.553], [0.856, 7.983, 5.654], [7.924, 4.7, 23.533], [1.213, 8.818, 18.566], [1.38, 2.948, 23.157], [9.24, 1.179, 20.025], [7.921, 1.201, 23.528], [-0.092, 9.949, 21.771], [9.294, 8.198, 22.058], [5.166, 10.063, 18.251], [3.175, 2.952, 13.83], [-0.094, 2.95, 21.769], [4.977, 9.814, 16.136], [8.319, 6.75, 17.363], [5.256, 2.782, 17.27], [2.631, 9.956, 21.573], [0.352, 5.741, 17.903], [1.38, 9.949, 23.159], [1.38, 6.447, 23.152], [6.631, 6.448, 23.16], [1.708, 1.828, 16.023], [0.824, 6.347, 19.691], [4.046, 8.2, 22.055], [3.068, 10.082, 19.088], [2.674, 8.2, 23.525], [6.587, 10.022, 19.634], [7.979, 6.39, 19.334], [6.407, 7.645, 19.538], [6.627, 2.948, 23.157], [1.438, 0.789, 19.368], [5.295, 3.016, 19.181], [9.996, 6.262, 16.166], [0.231, 1.199, 23.585], [4.277, 4.646, 19.977], [2.674, 4.698, 23.523], [9.294, 1.199, 22.057], [8.521, 2.952, 19.331], [5.483, 8.202, 23.585], [5.156, 2.947, 21.767], [3.875, 1.456, 19.812], [8.177, 2.429, 17.434], [8.821, 2.298, 14.947], [3.468, 2.726, 15.803], [2.633, 6.45, 21.569], [2.615, 6.571, 18.823], [5.159, 6.45, 21.77], [4.042, 1.198, 22.057], [0.233, 4.701, 23.583], [0.086, 4.229, 15.671], [7.882, 9.949, 21.574], [6.629, 9.949, 23.157], [9.292, 4.699, 22.058], [7.924, 8.199, 23.531], [1.82, 2.866, 19.435], [0.233, 8.196, 23.584], [4.558, 6.583, 19.356], [7.965, 8.859, 16.636], [9.226, 4.858, 19.965], [3.912, 8.443, 19.988], [6.879, 4.398, 19.145], [6.174, 8.115, 16.203], [7.881, 6.449, 21.575], [-0.091, 6.448, 21.763], [5.482, 4.698, 23.582], [2.751, 3.573, 17.82], [1.291, 4.571, 20.226], [4.045, 4.698, 22.053], [5.48, 1.198, 23.584], [2.627, 2.944, 21.57], [2.673, 1.2, 23.533], [4.71, 6.207, 17.479], [7.878, 2.952, 21.573], [9.503, 7.761, 19.897], [5.16, 9.95, 21.764], [0.606, 2.749, 13.183], [-0.185, 2.226, 16.51], [3.717, 4.819, 15.587], [2.534, 5.582, 17.095], [9.731, 8.326, 15.82], [5.541, 5.716, 15.657], [6.658, 1.548, 19.617], [3.027, 9.841, 17.006], [7.566, 9.931, 12.096], [8.83, 7.733, 12.573], [4.835, 1.215, 15.421], [-0.008, 2.878, 18.437], [9.617, 3.881, 13.846], [6.875, 2.172, 15.924], [7.615, 6.238, 12.937], [3.924, 8.854, 14.563], [1.162, 9.068, 16.594], [7.028, 0.026, 15.987], [1.457, 7.115, 16.051], [-0.307, 10.167, 19.117], [8.103, 9.623, 18.49], [8.849, 5.747, 14.564], [7.002, 1.971, 11.983]]}, "run_times": ["melt and quench of 2 cells with the learned potential PET-MAD, 64 runs (167 atoms): 2,352 to 5,204 s each on 4 vCPUs (AMD EPYC, Intel Xeon).", "r²SCAN relaxation, 128 runs (167 atoms): 99 to 1,208 s each on 16 vCPUs (AMD EPYC, Intel Xeon).", "HSE06 single point, 4 runs (167 atoms): 460 to 646 s each on 16 vCPUs (AMD EPYC)."]}